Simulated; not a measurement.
{"formula": "Ba3Ga3NbSi2O14", "space_group": "P321", "property": "infrared spectrum", "method": {"name": "r²SCAN, from the harmonic vibrations at Γ and the Born charges", "program": "dft", "known_error": "In our tests of r²SCAN on 200 measured infrared and Raman lines of 41 crystals, half of the frequencies were within 1.6% and nine in ten within 7%, soft ones worst, but no intensity was compared with a measurement."}, "notes": ["By symmetry, the optical modes are 10A1, seen in Raman spectra alone; 12A2, seen in infrared spectra alone; and 22E, seen in both Raman and infrared spectra.", "Only a few kinds of bond are examined in naming a mode's motion, so it may also stretch others.", "The lines are at their harmonic, transverse frequencies. Stability away from Γ wasn't calculated. Intensities are areas, averaged over directions and for a mole of the formula as it's written. A relative one has the largest as 100, and is null where symmetry forbids the line. Brackets give the direction of the field that is absorbed. Only the main shares of the kinetic energy are given.", "The remaining notes are on the crystal's structure and ground state.", "In a wide-gap oxide of Ti, V, Nb, Ta, Mo or W, the gap in r²SCAN is typically 0 to 15% below the measured edge of absorption, by our tests."], "caution": "Some of these results are doubtful; see the notes after them.", "structure": {"cell": {"a": 8.537, "c": 5.2}, "sites": [["Ba", "3e", 0.4305, 0, 0], ["Ga", "3f", 0.7438, 0, 0.5], ["Nb", "1a", 0, 0, 0], ["Si", "2d", "1/3", "2/3", 0.4805], ["O", "2d", "1/3", "2/3", 0.7872], ["O", "6g", 0.1096, 0.8925, 0.7737], ["O", "6g", 0.1758, 0.701, 0.3549]], "relaxed_in": "r²SCAN", "starting_structure": "a calculated one from the Materials Project"}, "values": {"infrared_active_lines": 34, "strongest_line_cm-1": 419, "its_intensity_km_per_mol": 2317, "total_intensity_km_per_mol": 18401, "highest_polar_longitudinal_frequency_cm-1": 1028, "lines": [{"frequency_cm-1": 82, "symmetry": "A2 (∥ c)", "relative_intensity": 5, "raman_active": false, "kinetic_energy": "O 62%, Ba 24%"}, {"frequency_cm-1": 89, "symmetry": "E (⊥ c)", "relative_intensity": 0, "raman_active": true, "kinetic_energy": "Ba 81%"}, {"frequency_cm-1": 92, "symmetry": "A2 (∥ c)", "relative_intensity": 2, "raman_active": false, "kinetic_energy": "O 51%, Nb 21%, Ba 19%"}, {"frequency_cm-1": 94, "symmetry": "E (⊥ c)", "relative_intensity": 0, "raman_active": true, "kinetic_energy": "Ba 96%"}, {"frequency_cm-1": 97, "symmetry": "A1", "relative_intensity": null, "raman_active": true, "kinetic_energy": "Ba 92%"}, {"frequency_cm-1": 106, "symmetry": "E (⊥ c)", "relative_intensity": 11, "raman_active": true, "kinetic_energy": "O 37%, Ga 35%, Ba 24%"}, {"frequency_cm-1": 127, "symmetry": "A2 (∥ c)", "relative_intensity": 1, "raman_active": false, "kinetic_energy": "Ba 81%"}, {"frequency_cm-1": 130, "symmetry": "E (⊥ c)", "relative_intensity": 8, "raman_active": true, "kinetic_energy": "Ba 35%, Ga 32%, O 26%"}, {"frequency_cm-1": 149, "symmetry": "A2 (∥ c)", "relative_intensity": 12, "raman_active": false, "kinetic_energy": "O 55%, Ga 23%, Ba 16%"}, {"frequency_cm-1": 161, "symmetry": "E (⊥ c)", "relative_intensity": 1, "raman_active": true, "kinetic_energy": "O 41%, Nb 30%, Ga 22%"}, {"frequency_cm-1": 173, "symmetry": "E (⊥ c)", "relative_intensity": 34, "raman_active": true, "kinetic_energy": "O 48%, Ga 39%"}, {"frequency_cm-1": 189, "symmetry": "A1", "relative_intensity": null, "raman_active": true, "kinetic_energy": "O 47%, Ga 47%"}, {"frequency_cm-1": 196, "symmetry": "E (⊥ c)", "relative_intensity": 20, "raman_active": true, "kinetic_energy": "O 74%"}, {"frequency_cm-1": 202, "symmetry": "A1", "relative_intensity": null, "raman_active": true, "kinetic_energy": "O 69%, Si 28%", "motion": "shifts SiO₄ groups"}, {"frequency_cm-1": 226, "symmetry": "E (⊥ c)", "relative_intensity": 1, "raman_active": true, "kinetic_energy": "O 67%, Ga 23%"}, {"frequency_cm-1": 228, "symmetry": "A1", "relative_intensity": null, "raman_active": true, "kinetic_energy": "O 84%"}, {"frequency_cm-1": 229, "symmetry": "A2 (∥ c)", "relative_intensity": 26, "raman_active": false, "kinetic_energy": "O 66%, Si 15%"}, {"frequency_cm-1": 242, "symmetry": "A2 (∥ c)", "relative_intensity": 12, "raman_active": false, "kinetic_energy": "Ga 63%, O 21%"}, {"frequency_cm-1": 252, "symmetry": "E (⊥ c)", "relative_intensity": 1, "raman_active": true, "kinetic_energy": "O 51%, Ga 39%"}, {"frequency_cm-1": 287, "symmetry": "E (⊥ c)", "relative_intensity": 20, "raman_active": true, "kinetic_energy": "O 89%"}, {"frequency_cm-1": 306, "symmetry": "A2 (∥ c)", "relative_intensity": 8, "raman_active": false, "kinetic_energy": "Nb 44%, O 26%, Ga 26%"}, {"frequency_cm-1": 314, "symmetry": "E (⊥ c)", "relative_intensity": 5, "raman_active": true, "kinetic_energy": "O 70%, Nb 22%"}, {"frequency_cm-1": 317, "symmetry": "E (⊥ c)", "relative_intensity": 21, "raman_active": true, "kinetic_energy": "O 84%"}, {"frequency_cm-1": 327, "symmetry": "A1", "relative_intensity": null, "raman_active": true, "kinetic_energy": "O 67%, Ga 30%"}, {"frequency_cm-1": 398, "symmetry": "E (⊥ c)", "relative_intensity": 16, "raman_active": true, "kinetic_energy": "O 95%"}, {"frequency_cm-1": 419, "symmetry": "E (⊥ c)", "relative_intensity": 100, "raman_active": true, "kinetic_energy": "O 86%", "motion": "bends SiO₄ groups"}, {"frequency_cm-1": 458, "symmetry": "E (⊥ c)", "relative_intensity": 0, "raman_active": true, "kinetic_energy": "O 92%", "motion": "bends SiO₄ groups"}, {"frequency_cm-1": 470, "symmetry": "A2 (∥ c)", "relative_intensity": 9, "raman_active": false, "kinetic_energy": "O 77%"}, {"frequency_cm-1": 482, "symmetry": "E (⊥ c)", "relative_intensity": 22, "raman_active": true, "kinetic_energy": "O 77%"}, {"frequency_cm-1": 501, "symmetry": "A1", "relative_intensity": null, "raman_active": true, "kinetic_energy": "O 99%"}, {"frequency_cm-1": 523, "symmetry": "E (⊥ c)", "relative_intensity": 4, "raman_active": true, "kinetic_energy": "O 54%, Si 36%", "motion": "bends SiO₄ groups"}, {"frequency_cm-1": 563, "symmetry": "E (⊥ c)", "relative_intensity": 3, "raman_active": true, "kinetic_energy": "O 65%, Si 22%", "motion": "bends SiO₄ groups"}, {"frequency_cm-1": 572, "symmetry": "A2 (∥ c)", "relative_intensity": 81, "raman_active": false, "kinetic_energy": "O 73%, Si 16%", "motion": "bends SiO₄ groups"}, {"frequency_cm-1": 577, "symmetry": "A1", "relative_intensity": null, "raman_active": true, "kinetic_energy": "O 77%, Si 20%", "motion": "bends SiO₄ groups"}, {"frequency_cm-1": 618, "symmetry": "A2 (∥ c)", "relative_intensity": 75, "raman_active": false, "kinetic_energy": "O 87%", "motion": "stretches Ga–O"}, {"frequency_cm-1": 665, "symmetry": "E (⊥ c)", "relative_intensity": 99, "raman_active": true, "kinetic_energy": "O 93%", "motion": "stretches Ga–O"}, {"frequency_cm-1": 677, "symmetry": "E (⊥ c)", "relative_intensity": 5, "raman_active": true, "kinetic_energy": "O 90%", "motion": "stretches Ga–O"}, {"frequency_cm-1": 803, "symmetry": "A1", "relative_intensity": null, "raman_active": true, "kinetic_energy": "O 98%", "motion": "stretches Ga–O"}, {"frequency_cm-1": 870, "symmetry": "E (⊥ c)", "relative_intensity": 97, "raman_active": true, "kinetic_energy": "O 64%, Si 36%", "motion": "stretches Si–O antisymmetrically"}, {"frequency_cm-1": 888, "symmetry": "A2 (∥ c)", "relative_intensity": 2, "raman_active": false, "kinetic_energy": "O 98%", "motion": "stretches Si–O symmetrically"}, {"frequency_cm-1": 894, "symmetry": "A1", "relative_intensity": null, "raman_active": true, "kinetic_energy": "O 99%", "motion": "stretches Si–O symmetrically"}, {"frequency_cm-1": 929, "symmetry": "E (⊥ c)", "relative_intensity": 36, "raman_active": true, "kinetic_energy": "O 68%, Si 32%", "motion": "stretches Si–O antisymmetrically"}, {"frequency_cm-1": 986, "symmetry": "A2 (∥ c)", "relative_intensity": 58, "raman_active": false, "kinetic_energy": "O 56%, Si 44%", "motion": "stretches Si–O antisymmetrically"}, {"frequency_cm-1": 998, "symmetry": "A1", "relative_intensity": null, "raman_active": true, "kinetic_energy": "O 57%, Si 43%", "motion": "stretches Si–O antisymmetrically"}]}, "ground_state": {"method": "r²SCAN", "program": "dft", "energy_above_hull_meV_per_atom": 0, "magnetic_order": "none"}, "notes_on_the_results": {"notes": ["The second strongest line, at 665 cm⁻¹, is 99% as strong as the strongest, so a small error could make them change places.", "The Born charges, as means over directions and each element's atoms, are 2.71 for Ba, 3.05 for Ga, 6.25 for Nb, 3.18 for Si and −2.13 for O. A line's dipole needn't follow from the mean Born charges, since their principal values run from −3.74 to −1.26 for O."]}, "run_times": {"this_property": ["r²SCAN DFPT Γ-point phonons, permittivity and Born charges with their ground state (23 atoms, 36 k-points, further k-points of its own for the field's response): 99 s on 16 vCPUs (Intel Xeon)."]}}